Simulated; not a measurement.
{"formula": "SrRuO3", "space_group": "C222_1", "property": "surface energy and work function", "of": {"face": "(0 0 1)", "terminations": ["half a plane of O, with SrO at 0.25 Å, O at 0.50 Å and Ru at 1.50 Å beneath it as cut", "half a plane of O, with Ru at 1.00 Å beneath it as cut"]}, "method": {"name": "r²SCAN on a slab", "program": "dft", "known_error": "In our r²SCAN tests on four faces of Fe and Ni, work functions were 0.25 to 1.0 eV too low, and Fe's mean surface energy matched measurement; other magnets' are untested."}, "notes": ["Those differ slightly, which adds to the error of any difference between the runs, and can by itself fail a check.", "The surface stress is rough: in our test on one face of a metal, it went from 0.8 to 1.9 N/m with the mesh and the thickness.", "The moments are sizes, for each element's outermost atoms, however deep those lie. Each is within a sphere whose radius is about 0.4 of its atom's shortest bond, so a change in that bond at the face changes the value by that alone.", "The cut leaves half of one plane on each side, and a face that ends in a whole plane can have very different values.", "The slab's two sides differ, so its energy and stress are their means, and any pair of numbers is in the order of the terminations.", "The slab is bare and stoichiometric. A learned potential (PET-OMat) chose its cut and starting positions, from which r²SCAN relaxed it, with its middle held. A reconstruction may have been missed, and no other thickness was tried.", "The remaining notes are on the crystal's structure and ground state.", "Without a U, r²SCAN can turn an insulating oxide or halide with moments into a metal.", "r²SCAN can give a metal moments that are too large, or that the real one lacks, and can choose the wrong order."], "caution": "Some of these results are doubtful; see the notes after them.", "values": {"mean_surface_energy_J_per_m2": 1.44, "work_function_eV": [3.12, 4.94], "mean_tensile_surface_stress_averaged_over_directions_N_per_m": -0.8, "outer_atoms_move_out_from_slab_middle_A": [{"O": -0.12}, {"O": -0.31}], "moment_within_spheres_of_topmost_atoms_μB": [{"Ru": 1.29}, {"Ru": 0.7}], "their_moment_within_spheres_in_the_crystal_μB": [{"Ru": 0.87}, {"Ru": 0.87}]}, "measured": ["Measured on SrRuO3 (Pnma): work function 5.3 eV.", "Measured on SrRuO3 (Pnma): work function 4.95 eV.", "Measured on SrRuO3 (perovskite, Pnma): work function 5.2 eV.", "Measured on SrRuO3 (Pnma): work function 5.3 eV (approximate value)."], "structure": {"cell": {"a": 5.597, "b": 9.635, "c": 9.388}, "sites": [["Sr", "4a", 0.0328, 0, 0], ["Sr", "4b", 0, 0.3454, 0.25], ["Ru", "8c", 0.0365, 0.3309, 0.8828], ["O", "4a", 0.5765, 0, 0], ["O", "4b", 0, 0.8308, 0.25], ["O", "8c", 0.1731, 0.2492, 0.4723], ["O", "8c", 0.2368, 0.4104, 0.7231]], "relaxed_in": "r²SCAN", "starting_structure": "a calculated one from the Open Quantum Materials Database", "slab": {"atoms": 80, "thickness_A": 18.8, "surface_cell": {"a": 5.6, "b": 9.64, "gamma": 90.0}}}, "ground_state": {"method": "r²SCAN", "program": "dft", "energy_above_hull_meV_per_atom": 27, "magnetic_order": "antiferromagnetic"}, "notes_on_the_results": {"notes": ["The slab was started in the crystal's magnetic order, and no other was tried, but the spins of some Ru atoms near a face turned over.", "The cut breaks 16.7 Sr–O (2.48 to 2.88 Å) and 11.1 Ru–O (1.98 to 2.02 Å) bonds per nm², besides 5.6 Sr–O (3.20 Å) contacts, for the two new faces together.", "Another cut of this face gives 1.57 J/m², as the mean of its two sides.", "Another cut of this face gives 1.43 J/m².", "The remaining notes are on the crystal's structure and ground state.", "The crystal lies 27 meV per atom above another structure of this formula, one from the Materials Project in space group Pnma.", "The ground state leaves out spin–orbit coupling, which is strong on Ru, and can change or remove the moments, and with them the order and any gap."]}, "run_times": {"this_property": ["The learned potential PET-OMat, first guess at the structure, which DFT may not use (20 atoms): 8 s on 4 vCPUs (Intel Xeon).", "The learned potential PET-OMat, screening and relaxations of candidate slabs, 3 runs (at most 96 atoms): from 72 s (1 face) to 5.0 min (12 faces) on 16 vCPUs (AMD EPYC), summing to 9.1 min.", "r²SCAN relaxation in a fixed cell, 3 runs (60 atoms, 28 k-points, spin-polarised, cell with vacuum): from 5.3 min (6 steps) to 7.2 min (8 steps) on 16 vCPUs (AMD EPYC), summing to 19 min.", "r²SCAN single point, 8 runs (spin-polarised): from 1.9 min (20 atoms, 700 k-points) to 8.8 min (60 atoms, 60 k-points, cell with vacuum) on 16 vCPUs (AMD EPYC), summing to 41 min.", "r²SCAN single point, 2 runs (80 atoms, 60 k-points, spin-polarised, cell with vacuum): 6.9 to 7.3 min each on 32 vCPUs (AMD EPYC).", "r²SCAN relaxation in a fixed cell, with its SCF unconverged (40 atoms, 49 k-points, spin-polarised, cell with vacuum): 14 min on 16 vCPUs (AMD EPYC).", "r²SCAN relaxation in a fixed cell (40 atoms, 49 k-points, spin-polarised, cell with vacuum, 18 steps): 2.1 h on 32 vCPUs (AMD EPYC).", "r²SCAN relaxation in a fixed cell, 2 runs (80 atoms, 28 k-points, spin-polarised, cell with vacuum): 2.5 h (11 steps) and 3.2 h (17 steps) on 16 vCPUs (AMD EPYC).", "Together these used 186 vCPU-hours.", "These runs were for 6 cuts of its faces together."]}}